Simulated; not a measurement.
{"formula": "LaCeSiCl2", "space_group": "P3m1", "property": "band gap", "method": {"name": "HSE06, without phonons or spin–orbit coupling", "program": "dft", "known_error": "We have no test on such magnets, and in our tests on 44 magnetic insulators of 3d metals HSE06 missed the measured gap by 0.7 eV on average."}, "notes": ["Whether the gap is direct is judged in the zone of the magnetic cell, which is twice as large as the crystal's primitive cell and folds its bands.", "The remaining notes are on the crystal's structure and ground state.", "r²SCAN leaves the 4f electron of trivalent Ce at the Fermi level, which can make an insulator a metal. A partly filled 4f shell has several states in r²SCAN, and a calculation can end in one that is up to 0.1 eV per atom above the lowest.", "r²SCAN+rVV10 can choose the wrong magnetic order, or give one to a crystal that really has none."], "caution": "Some of these results are doubtful; see the notes after them.", "structure": {"cell": {"a": 4.387, "c": 8.658}, "sites": [["La", "1a", 0, 0, 0], ["Ce", "1b", "1/3", "2/3", 0.3916], ["Si", "1c", "2/3", "1/3", 0.1975], ["Cl", "1a", 0, 0, 0.5578], ["Cl", "1b", "1/3", "2/3", 0.8264]], "relaxed_in": "r²SCAN+rVV10", "starting_structure": "a calculated one from the Open Quantum Materials Database"}, "values": {"band_gap_eV": 0.65, "gap_type": "direct", "least_direct_gap_eV": 0.65}, "ground_state": {"method": "r²SCAN+rVV10", "program": "dft", "energy_above_hull_meV_per_atom": 22, "band_gap_eV": 0.18, "magnetic_order": "antiferromagnetic"}, "notes_on_the_results": {"notes": ["HSE06's state is the lower of two that were found with the d or f orbitals filled differently, by 16 meV per atom.", "The remaining notes are on the crystal's structure and ground state.", "The crystal's relaxation moved far from the starting structure."]}, "run_times": {"this_property": ["HSE06 single point with band energies, 3 runs (10 atoms, 45 k-points, spin-polarised): from 6.8 min to 16 min (both of those: bands at 7 k-points) on 16 vCPUs (Intel Xeon), summing to 38 min.", "PBEsol+U single point, 2 runs (10 atoms, 8 k-points, spin-polarised): 12 to 31 s each on 4 vCPUs (Intel Xeon).", "PBEsol+U search for the lowest filling of the orbitals (10 atoms, 8 k-points, spin-polarised, light settings): 53 s on 4 vCPUs (Intel Xeon).", "Together these used 10 vCPU-hours."]}}